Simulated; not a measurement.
{"formula": "MnGa2Br8", "space_group": "C2/m", "property": "electric field gradients and quadrupole couplings", "method": {"name": "r²SCAN+U+rVV10 (U = 1.7 eV on Mn)", "program": "dft", "known_error": "In our tests on 74 crystals, none a known magnet or with a U, 83 quadrupole couplings lay typically 10% from the measured ones, but small ones can be far off, and in four salts with nearly degenerate d orbitals Fe's Mössbauer splittings were mostly 1.6 to 3 times too large."}, "notes": ["The gradients are for atoms at rest. Vzz is the tensor's principal value of largest size. A coupling is the size of eQVzz/h, for the isotope's tabulated quadrupole moment Q (Stone, IAEA, INDC(NDS)-0833, 2021). A site's number counts its element's sites in the structure's order.", "The gradients are those of the magnetic state, whose order, uneven filling of the orbitals or slight distortion can give a site a gradient or an asymmetry that the structure's symmetry forbids. Where it makes a site's atoms differ, the largest is given. An NQR line leaves out the hyperfine field of that order, which would split it.", "The remaining notes are on the crystal's structure and ground state.", "In our tests on five chlorides and bromides, the gap in r²SCAN with a U was up to 1.5 eV too narrow.", "r²SCAN+U+rVV10 can choose the wrong magnetic order, or give one to a crystal that really has none."], "caution": "The crystal's structure or ground state is in some doubt; see the notes after the results.", "values": {"sites": {"Mn": {"Vzz_1e21_V_per_m2": 1.63, "asymmetry": 0.41, "isotope": "55Mn", "quadrupole_coupling_size_MHz": 13.0, "highest_NQR_line_MHz": 3.79}, "Ga": {"Vzz_1e21_V_per_m2": -3.94, "asymmetry": 0.62, "isotope": "69Ga", "quadrupole_coupling_size_MHz": 16.3, "highest_NQR_line_MHz": 8.65}, "Br1": {"Vzz_1e21_V_per_m2": 38.1, "asymmetry": 0.39, "Vzz_axis": "towards a neighbouring Ga", "isotope": "79Br", "quadrupole_coupling_size_MHz": 284, "highest_NQR_line_MHz": 146}, "Br2": {"Vzz_1e21_V_per_m2": 45.8, "asymmetry": 0.02, "Vzz_axis": "towards a neighbouring Ga", "isotope": "79Br", "quadrupole_coupling_size_MHz": 342, "highest_NQR_line_MHz": 171}, "Br3": {"Vzz_1e21_V_per_m2": 31.7, "asymmetry": 0.78, "Vzz_axis": "towards a neighbouring Ga", "isotope": "79Br", "quadrupole_coupling_size_MHz": 236, "highest_NQR_line_MHz": 130}}}, "structure": {"cell": {"a": 13.345, "b": 8.035, "c": 6.313, "beta": 92.99}, "sites": [["Mn", "2a", 0, 0, 0], ["Ga", "4i", 0.1782, 0, 0.6226], ["Br", "4i", 0.1747, 0, 0.2501], ["Br", "4i", 0.3428, 0, 0.7418], ["Br", "8j", 0.086, 0.2267, 0.7558]], "relaxed_in": "r²SCAN+U+rVV10 (U = 1.7 eV on Mn)", "starting_structure": "a calculated one from the Open Quantum Materials Database"}, "ground_state": {"method": "r²SCAN+U+rVV10", "program": "dft", "energy_above_hull_meV_per_atom": 0, "magnetic_order": "antiferromagnetic"}, "notes_on_the_results": {"notes": ["By Löwdin's projections, Br1's p orbital along the axis of Vzz holds 1.56 electrons, and the two across it 1.90 each on average; Br2's p orbital along the axis of Vzz holds 1.52 electrons, and the two across it 1.91 each on average; Br3's p orbital along the axis of Vzz holds 1.58 electrons, and the two across it 1.88 each on average. These counts move charge from anions to cations, so they compare only between sites with like neighbours, and to about 0.03 electron. In our tests such counts followed large changes of a gradient, but not always those of about 10%.", "The remaining notes are on the crystal's structure and ground state.", "The crystal's relaxation moved far from the starting structure."]}, "run_times": {"this_property": ["r²SCAN+U+rVV10 single point with electric field gradients (22 atoms, 72 k-points, spin-polarised): 70 s on 16 vCPUs (Intel Xeon).", "r²SCAN+U+rVV10 single point (22 atoms, 72 k-points, spin-polarised): 47 s on 16 vCPUs (Intel Xeon).", "Together these used 31 vCPU-minutes."]}}